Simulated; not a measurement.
{"material": "Fm-3m HfN(100) on Im-3m Cs(100)", "family": "joints between two conductors", "design": {"substrate": "Cs", "film": "HfN", "fit": 1}, "method": "One abrupt interface between two stoichiometric slabs in vacuum, at 0 K, with the film strained to the substrate. Indices are on the axes of each space group's standard setting. Each crystal was relaxed beforehand in r²SCAN+rVV10 in VASP. The learned potential PET-MAD ranked its faces and endings, and with D3 chose the arrangement, and but for magnetic metals and some other magnets set the film's thinning and inner displacements and each slab's far face, which DFT holds as they are. r²SCAN+rVV10 in our DFT code (PAW, 480 eV, dipole correction) relaxed up to 6 Å on each side of the interface, and the same atoms of each slab alone, for up to three pairs of endings. The values are those of the pair with the highest work of separation less the cost of its two cuts, which is the potential's less what the bare slabs gain in DFT.", "check_against_measurements": {"summary": "The works were compared with published values for 30 pairs. The 6 pairs of solid elements, whose values rest on estimated surface energies, were 0.27 J/m² off (root mean square), but the 24 of a metal on a carbide, nitride or boride, mostly measured as liquid drops and then raised by 28% (the median by which the solid metals' calculated surface energies exceed their liquids' measured surface tensions), were 1.3 J/m² too high on average, and their differences hardly beat predicting none (1.15 against 1.26 J/m²). The work functions of 41 faces, nearly all of elements, were 0.31 eV off, and 0.11 eV too low on average. Works between other compounds, and the distance, are unchecked. About a fifth of the library was added after this comparison: most of its magnets, ordered alloys and semimetals, every crystal of over 24 atoms, and those with Pr, Nd or a noble gas.", "properties": {"work of separation": {"bar": "missed, with an error in a change of 1.18 J/m², against a bar of 0.45 and 1.44 for predicting no change", "least_change_taken_as_resolved": "1.45 J/m²"}, "contact potential": {"bar": "missed, with an error in a change of 0.41 eV, against a bar of 0.30 and 0.82 for predicting no change", "least_change_taken_as_resolved": "0.45 eV"}}}, "warnings": ["Nothing tests how far the two crystals would react in time, or whether this interface could be grown. Other faces, endings or oxygen contents can give very different values."], "caution": "Some of these results are doubtful; see the notes after them.", "substrate": {"formula": "Cs", "space_group": "Im-3m", "lattice_lengths_A": [6.161, 6.161, 6.161], "face": "(100)", "cells_in_the_ending": 1, "outer_planes_before_relaxing": "Cs, Cs at 3.1 Å", "bare_work_function_eV": 2.04}, "film": {"formula": "HfN", "space_group": "Fm-3m", "lattice_lengths_A": [4.514, 4.514, 4.514], "face": "(100)", "cells_in_the_ending": 1, "outer_planes_before_relaxing": "HfN, HfN at 2.3 Å", "on_the_relaxed_bare_face": "each element's outermost atom lies at a depth of 0.0 Å for N and 0.2 Å for Hf", "note": "The lattice lengths are the unstrained crystal's, and the bare levels the strained film's.", "bare_work_function_eV": 2.39}, "fit": "4 cells of HfN(100) on 1 of Cs(100), with [01-1] along [001], in 38.0 Å² and 52 atoms; the film is strained by −3.5% and −3.5% in the plane and +1.2% along its normal", "values": {"work_of_separation_J_per_m2": 0.37, "shortest_distance_across_A": 3.39, "contact_potential_eV": 0.35}, "standard_errors": {}, "definitions": {"work_of_separation_J_per_m2": "The energy to part the interface into two relaxed slabs, with the film still strained.", "shortest_distance_across_A": "The shortest distance between an atom of the substrate and one of the film.", "contact_potential_eV": "The film's work function less the substrate's, on the bare faces that join."}, "search": ["the learned potential PET-MAD, with D3's dispersion, relaxed 32 placings, and has a work of separation of 0.20 J/m² for this one", "HfN ends, before relaxing and in one cell of its face, in HfN, HfN at 2.3 Å"], "other_endings": [], "bonding": "shortest distance across 3.39 Å (N–Cs, the film's atom first); contacts within 1.17 times their covalent radii and 0.7 Å of both atoms' shortest: N–Cs 2.6 per nm² at 3.39 Å, Hf–Cs 2.6 per nm² at 3.97 Å", "structure": {"cell_A": [[6.161, 0.0, 0.0], [0.0, 6.161, 0.0], [0.0, 0.0, 38.4]], "symbols": "Cs Cs Cs Cs Hf N Hf N Hf N Hf N Hf N Hf N Hf N Hf N Hf N Hf N Hf N Hf N Hf N Hf N Hf N Hf N Hf N Hf N Hf N Hf N Hf N Hf N Hf N Hf N", "substrate_atoms": 4, "positions_from_the_learned_potential_A": [[3.08, 3.08, 7.47], [0.0, 6.16, 10.55], [3.22, 3.22, 13.45], [0.23, 0.24, 16.05], [3.64, 0.55, 30.69], [2.1, 2.09, 30.93], [2.1, 2.09, 28.51], [3.64, 0.55, 28.51], [3.64, 0.55, 26.23], [2.1, 2.09, 26.23], [2.1, 2.09, 23.92], [3.64, 0.55, 23.97], [3.64, 0.55, 21.68], [2.1, 2.09, 21.64], [2.1, 2.09, 19.48], [3.64, 0.55, 19.24], [0.56, 0.55, 30.69], [5.18, 2.09, 30.93], [5.18, 2.09, 28.51], [0.56, 0.55, 28.51], [0.56, 0.55, 26.23], [5.18, 2.09, 26.23], [5.18, 2.09, 23.92], [0.56, 0.55, 23.96], [0.56, 0.55, 21.67], [5.18, 2.09, 21.65], [5.18, 2.09, 19.49], [0.56, 0.54, 19.22], [3.64, 3.63, 30.69], [2.1, 5.17, 30.93], [2.1, 5.17, 28.51], [3.64, 3.63, 28.51], [3.64, 3.63, 26.23], [2.1, 5.17, 26.23], [2.1, 5.17, 23.91], [3.64, 3.63, 23.97], [3.64, 3.62, 21.68], [2.1, 5.17, 21.65], [2.1, 5.16, 19.49], [3.64, 3.63, 19.26], [0.56, 3.63, 30.69], [5.18, 5.17, 30.93], [5.18, 5.17, 28.51], [0.56, 3.63, 28.51], [0.56, 3.63, 26.23], [5.18, 5.17, 26.23], [5.18, 5.17, 23.92], [0.56, 3.63, 23.97], [0.56, 3.63, 21.68], [5.18, 5.17, 21.66], [5.18, 5.16, 19.51], [0.56, 3.63, 19.24]], "relaxed_positions_A": [[3.08, 3.08, 7.47], [0.0, 6.16, 10.55], [3.25, 3.24, 13.81], [0.25, 0.25, 15.95], [3.64, 0.55, 30.76], [2.1, 2.09, 31.0], [2.1, 2.08, 28.57], [3.64, 0.54, 28.58], [3.64, 0.55, 26.29], [2.1, 2.09, 26.29], [2.1, 2.09, 23.93], [3.64, 0.54, 24.1], [3.63, 0.55, 21.79], [2.1, 2.08, 21.57], [2.1, 2.09, 19.43], [3.64, 0.54, 19.42], [0.56, 0.55, 30.76], [5.18, 2.09, 31.0], [5.18, 2.08, 28.57], [0.56, 0.54, 28.58], [0.56, 0.55, 26.29], [5.18, 2.09, 26.29], [5.18, 2.09, 23.93], [0.56, 0.54, 24.09], [0.56, 0.55, 21.77], [5.18, 2.08, 21.59], [5.17, 2.09, 19.47], [0.55, 0.54, 19.31], [3.64, 3.63, 30.76], [2.1, 5.17, 31.0], [2.1, 5.16, 28.57], [3.64, 3.62, 28.58], [3.64, 3.63, 26.29], [2.1, 5.17, 26.29], [2.1, 5.17, 23.93], [3.64, 3.63, 24.11], [3.63, 3.62, 21.78], [2.1, 5.17, 21.59], [2.1, 5.16, 19.47], [3.64, 3.63, 19.44], [0.56, 3.63, 30.76], [5.18, 5.17, 31.0], [5.18, 5.16, 28.57], [0.56, 3.62, 28.58], [0.56, 3.63, 26.29], [5.18, 5.17, 26.29], [5.18, 5.16, 23.93], [0.56, 3.63, 24.1], [0.56, 3.62, 21.79], [5.18, 5.17, 21.61], [5.17, 5.16, 19.51], [0.56, 3.63, 19.42]], "largest_force_eV_per_A": 0.045}, "notes_on_the_results": {"warnings": ["In the joined cell, through much of the slab of Cs, some distances between neighbours have changed by about 0.3 Å beyond any strain, so it may no longer have the structure that is named."]}, "run_times": ["structure search with the learned potential PET-MAD and D3 (52 atoms): 73 s on 16 vCPUs (AMD EPYC).", "r²SCAN+rVV10 relaxation of a slab in our DFT code, 3 runs (4 to 52 atoms): 33 to 2,859 s each on 16 vCPUs (Intel Xeon).", "r²SCAN+rVV10 single point of a slab in our DFT code, 3 runs (4 to 52 atoms): 25 to 602 s each on 16 vCPUs (Intel Xeon)."]}